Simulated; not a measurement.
{"formula": "IrCuGaAl", "space_group": "Cmme", "property": "relaxed structure and formation energy", "method": {"name": "r²SCAN", "program": "our DFT code", "known_error": "On alloys and other crystals with few anions or none in our tests, it missed measured formation enthalpies by 0.05 eV per atom and volumes by 1.5% on average. Its competing phases and elements may have used any of our builds. Put on one zero, their energies agreed within 0.13 meV per atom in nine of ten, but about one magnetic run in fifty ended in another state."}, "notes": ["A learned potential took the relaxation's first steps, and DFT finished it. No distortion of lower symmetry was looked for, except any that an order of spins or orbitals brings, so the crystal may be unstable against one.", "The values with spin–orbit coupling rest on a further run, with no atom moved. All the others leave it out. In our tests on six compounds, our DFT code and VASP differed by 0.01 eV per atom on average in the coupling's effect on the formation energy.", "The hull is built from a list of measured and predicted phases of these elements, in the same method. Most of those were relaxed by a learned potential and then loosely by DFT, which in a few left the potential's cell as it was.", "In our tests the cohesive energies of 22 transition metals missed by 0.4 eV per atom on average, and a compound carries its elements' errors in proportion.", "The states at the Fermi level are averaged over about 0.1 eV.", "The formation energy is relative to fcc Ir, fcc Cu, α-Ga and fcc Al.", "Our list of phases has no other structure of this formula, so none was compared."], "values": {"formation_energy_eV_per_atom": -0.559, "energy_above_hull_meV_per_atom": 17, "cohesive_energy_eV_per_atom": 4.92, "band_gap_eV": 0.0, "states_at_fermi_level_per_eV_per_atom": 0.09, "unenhanced_sommerfeld_coefficient_mJ_per_K2_per_mol_of_atoms": 0.2, "density_g_per_cm3": 10.93, "volume_Å3_per_atom": 13.39, "magnetic_order": "none", "formation_energy_with_spin_orbit_eV_per_atom": -0.544, "band_gap_with_spin_orbit_eV": 0.0, "states_at_fermi_level_with_spin_orbit_per_eV_per_atom": 0.09, "dimensions_of_bonding": 3, "is_polar": false, "nearest_neighbours_Å": {"Cu–Cu": 2.52, "Ga–Ga": 2.52, "Ir–Al": 2.53}, "neighbours": {"Ir": "4 Al (1 at 2.53, 2 at 2.63 and 1 at 2.70 Å), 4 Ga at 2.58 Å and 4 Cu at 2.90 Å", "Cu": "2 Cu at 2.52 Å, 4 Al at 2.55 Å, 2 Ga at 2.62 Å and 4 Ir at 2.90 Å [distorted cuboctahedron]", "Ga": "2 Ga at 2.52 Å, 4 Ir at 2.58 Å, 2 Cu at 2.62 Å and 4 Al at 2.95 Å [distorted cuboctahedron]", "Al": "4 Ir (1 at 2.53, 2 at 2.63 and 1 at 2.70 Å), 4 Cu at 2.55 Å and 4 Ga at 2.95 Å"}, "shortest_distances_of_other_pairs_Å": {"Al–Al": 3.08, "Ir–Ir": 3.18}, "lowest_mixture_of_other_formulas": [{"formula": "IrAl", "space_group": "Pm-3m", "share_of_atoms": 0.5, "formation_energy_eV_per_atom": -1.037, "structure_is_from": "the Materials Project"}, {"formula": "CuGa", "space_group": "C2/m", "share_of_atoms": 0.5, "formation_energy_eV_per_atom": -0.116, "structure_is_from": "our own calculations"}], "energy_above_that_mixture_meV_per_atom": 17}, "structure": {"cell": {"a": 5.038, "b": 8.126, "c": 5.234}, "sites": [["Ir", "4g", 0, 0.25, 0.3148], ["Cu", "4a", 0.25, 0, 0], ["Ga", "4b", 0.25, 0, 0.5], ["Al", "4g", 0, 0.25, 0.8307]], "relaxed_in": "r²SCAN", "before_relaxation": {"source": "a calculated one, made by putting other elements into a structure from the Materials Project or the Crystallography Open Database and relaxing it with the learned potential PET-OMat", "space_group": "Cmme", "cell": {"a": 5.096, "b": 8.2, "c": 5.278}, "sites": [["Ir", "4g", 0, 0.25, 0.3119], ["Cu", "4a", 0.25, 0, 0], ["Ga", "4b", 0.25, 0, 0.5], ["Al", "4g", 0, 0.25, 0.8296]]}}, "notes_on_the_results": {"notes": ["No lower state came from starting with parallel spins.", "Its electrons could fill whole bands, but these overlap the next by at least 1.37 eV."]}, "run_times": {"relaxation_and_ground_state": ["Our DFT code, r²SCAN single point, 5 runs (8 atoms): from 10 s (300 k-points, light settings) to 21 s (864 k-points) on 4 vCPUs (AMD EPYC), summing to 67 s.", "Our DFT code, r²SCAN relaxation (8 atoms, 384 k-points, 6 steps): 9 s on 16 vCPUs (AMD EPYC).", "Our DFT code, r²SCAN single point with band energies (8 atoms, 448 k-points, bands at 332 k-points): 8 s on 16 vCPUs (AMD EPYC).", "Our DFT code, r²SCAN single point with density of states (8 atoms, 180 k-points, 1,440-point k-mesh for the density of states): 21 s on 4 vCPUs (AMD EPYC).", "Our DFT code, r²SCAN+SOC single point with density of states (8 atoms, 180 k-points, 1,440-point k-mesh for the density of states): 22 s on 16 vCPUs (AMD EPYC).", "Together these used 16 vCPU-minutes."]}}